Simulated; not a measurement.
{"formula": "Ag3PdCl7", "space_group": "Cm", "property": "refractive index and optical absorption", "method": {"name": "r²SCAN+rVV10 by independent particles, moved to HSE06's gap, without excitons, local fields, phonons or spin–orbit coupling", "program": "dft", "known_error": "In our tests on 54 crystals with direct gaps over 1.2 eV, it missed the refractive index measured below the gap by 3% on average, while Abbe numbers were about a quarter too high, and absorption near the edge was often only half the measured."}, "notes": ["The onsets share the error of HSE06's gap. We have no test on such crystals, and in our tests on nine compounds of Pd, Pt or Ir without moments, none an oxide, fluoride or chloride, HSE06 missed the measured gap by 0.3 eV on average, either way.", "Coordinates of k are in the reciprocal axes of the conventional cell.", "The remaining notes are on the crystal's structure and ground state.", "r²SCAN+rVV10 puts Cu's and Ag's filled d levels too high, so such a compound's gap is typically 1 to 2 eV too narrow, and can close."], "caution": "Some of these results are doubtful; see the notes after them.", "structure": {"cell": {"a": 11.539, "b": 7.388, "c": 7.445, "beta": 123.39}, "sites": [["Ag", "2a", 0, 0, 0], ["Ag", "4b", -0.0021, 0.2919, 0.5679], ["Pd", "2a", 0.4102, 0, 0.0436], ["Cl", "2a", 0.2965, 0, 0.2293], ["Cl", "2a", 0.5352, 0, 0.8794], ["Cl", "2a", 0.8976, 0, 0.5999], ["Cl", "4b", 0.0594, 0.2694, 0.2739], ["Cl", "4b", 0.2642, 0.2255, 0.8127]], "relaxed_in": "r²SCAN+rVV10", "starting_structure": "a calculated one from the Alexandria database"}, "values": {"refractive_index_at_long_wavelengths": 2.64, "electronic_permittivity": 6.96, "refractive_index_at_589_nm": 2.44, "refractive_index_at_589_nm_by_polarisation": {"at 16° from c": 2.49, "at 18° from a": 2.45, "along b": 2.41}, "birefringence_at_long_wavelengths": 0.159, "birefringence_at_589_nm": 0.084, "abbe_number": null, "onset_of_direct_absorption_at_1_per_μm_eV": 1.26, "onset_above_band_gap_eV": 0.17, "onset_of_direct_absorption_at_10_per_μm_eV": 1.41, "direct_absorption_at_589_nm_per_μm": 27, "efficiency_of_an_ideal_solar_cell_0.5_μm_thick_by_direct_absorption_percent": 27.3}, "ground_state": {"method": "r²SCAN+rVV10", "program": "dft", "energy_above_hull_meV_per_atom": 60, "magnetic_order": "none"}, "notes_on_the_results": {"notes": ["Every transition is moved up by 0.75 eV, which makes the least direct gap 1.23 eV, as in HSE06. The band gap in HSE06 is 1.09 eV, and without phonons nothing is absorbed between the two.", "The transition across r²SCAN+rVV10's least direct gap, at the zone-boundary point k = (1, 0, −0.5), is weak: its Kane energy 2|p|²/m is 0.03 eV, as a mean over polarisations. No transition at that point up to 3.0 eV higher has a mean Kane energy of 1 eV.", "Some polarisation reaches 1 per μm at 1.24 eV, and at 1.33 eV all of them do, a spread of 0.09 eV. The first polarisation lies along b and the last nearly perpendicular to the ab plane, 90° apart.", "Up to 8 eV, the mean ε₂, smoothed by 0.1 eV, has peaks of 6.8 at 1.8 eV, 4.8 at 3.5 eV, 2.9 at 5.8 eV and 1.5 at 7.0 eV.", "Light of 589 nm lies above the direct gap, so the index there is the real part of a complex one, which we haven't tested and which can change fast with the wavelength. The mean index doesn't rise from 656 nm to 486, where it is 2.68 and 2.02, so it has no Abbe number.", "Sunlight (AM1.5G) offers 44.4 mA/cm² above the band gap of 1.09 eV, of which a film 500 nm thick on a mirror, with no reflection at its front, absorbs 37.5 by direct transitions. With only the radiative loss of a perfect absorber with that gap, a film's efficiency would be 27.3%. That is as uncertain as the absorption near the edge.", "The shift exceeds the gap that it corrects, so the strength of the absorption near the edge is uncertain.", "The remaining notes are on the crystal's structure and ground state.", "The crystal's relaxation moved far from the starting structure."]}, "run_times": {"this_property": ["HSE06 single point with band energies (11 atoms, 60 k-points, bands at 8 k-points): 70 s on 16 vCPUs (Intel Xeon).", "r²SCAN+rVV10 single point with independent-particle optics (11 atoms, 5×5×5 k-mesh, 116 bands, k·p interpolation between the k-points): 3.6 min on 4 vCPUs (Intel Xeon).", "r²SCAN+rVV10 single point with independent-particle optics (11 atoms, 5×5×5 k-mesh, 1 k-point for the optics, 20 empty bands): 2.8 min on 4 vCPUs (Intel Xeon).", "Together these used 44 vCPU-minutes."]}}